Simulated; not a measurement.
{"formula": "Cd(XeF2)(BF4)2", "space_group": "P2_1/c", "property": "band gap", "method": {"name": "HSE06, without phonons or spin–orbit coupling, but for the values that name the coupling", "program": "dft"}, "notes": ["The change that spin–orbit coupling makes to the gap is from HSE06 made self-consistent with it.", "HSE06's band edges weren't searched for again with the coupling, so its gap with that may really be narrower.", "Coordinates of k are in the reciprocal axes of the conventional cell."], "caution": "The crystal's structure or ground state is in some doubt; see the notes after the results.", "values": {"band_gap_eV": 4.91, "gap_type": "direct", "valence_top_at": "Γ", "conduction_bottom_at": "Γ", "least_direct_gap_eV": 4.91, "band_gap_with_spin_orbit_eV": 4.77, "least_direct_gap_with_spin_orbit_eV": 4.77}, "structure": {"cell": {"a": 10.478, "b": 9.035, "c": 8.573, "beta": 110.16}, "sites": [["Cd", "4e", 0.1375, 0.0358, 0.3445], ["B", "4e", 0.0776, 0.7209, 0.5233], ["B", "4e", 0.2102, 0.0996, 0.7865], ["Xe", "4e", 0.4517, 0.7083, 0.8484], ["F", "4e", 0.0334, 0.6701, 0.1106], ["F", "4e", 0.0353, 0.1534, 0.0915], ["F", "4e", 0.0725, 0.0817, 0.7714], ["F", "4e", 0.1567, 0.6154, 0.6339], ["F", "4e", 0.1586, 0.7087, 0.9455], ["F", "4e", 0.2208, 0.0916, 0.626], ["F", "4e", 0.2503, 0.244, 0.8508], ["F", "4e", 0.2915, 0.5037, 0.3887], ["F", "4e", 0.3582, 0.5324, 0.922], ["F", "4e", 0.4604, 0.1252, 0.2226]], "relaxed_in": "r²SCAN+rVV10", "starting_structure": "a measured one from the Crystallography Open Database"}, "ground_state": {"method": "r²SCAN+rVV10", "program": "dft", "energy_above_hull_meV_per_atom": 3, "band_gap_eV": 3.65, "band_gap_with_spin_orbit_eV": 3.53, "magnetic_order": "none"}, "notes_on_the_results": {"notes": ["The valence bands are as high at the zone-boundary point k = (0.5, 0, 0), to within 0.01 eV.", "The remaining notes are on the crystal's structure and ground state.", "The ground state's band edges weren't searched for again with spin–orbit coupling, so its gap with that may be too wide."], "on_the_method": {"known_error": "In our tests on ten ionic halides to which it gave 4 to 6 eV, HSE06 was 1.1 to 2.6 eV narrower than the measured band gap."}}, "run_times": {"this_property": ["HSE06 single point with band energies, 2 runs (56 atoms, 6 k-points): 45 s (bands at 6 k-points) and 52 s (bands at 1 k-point) on 16 vCPUs.", "HSE06+SOC single point with band energies (56 atoms, 6 k-points, bands at 1 k-point): 4.2 min on 32 vCPUs (Intel Xeon).", "Together these used 2.7 vCPU-hours."]}}